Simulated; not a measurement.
{"formula": "CsCu2NbTe4", "space_group": "Pna2_1", "property": "relaxed structure and formation energy", "method": {"name": "r²SCAN+rVV10", "program": "dft", "known_error": "On compounds with a large volume per atom in our tests, it missed measured formation enthalpies by 0.06 eV per atom and volumes by 1.7% on average. Its competing phases and elements may have used any of our builds. Put on one zero, their energies agreed within 0.13 meV per atom in nine of ten, but about one magnetic run in fifty ended in another state."}, "notes": ["A learned potential took the relaxation's first steps, and DFT finished it. No distortion of lower symmetry was looked for, except any that an order of spins or orbitals brings, so the crystal may be unstable against one.", "The values with spin–orbit coupling rest on a further run, with no atom moved. All the others leave it out.", "The hull is built from a list of measured and predicted phases of these elements, in the same method. Most of those were relaxed by a learned potential and then loosely by DFT, which in a few left the potential's cell as it was.", "In our tests the cohesive energies of 22 transition metals missed by 0.4 eV per atom on average, and a compound carries its elements' errors in proportion.", "A label such as Cu1 counts that element's sites, in the structure's order.", "The formation energy is relative to bcc Cs, fcc Cu, bcc Nb and trigonal Te.", "Our list of phases has no other structure of this formula, so none was compared.", "r²SCAN+rVV10 puts Cu's and Ag's filled d levels too high, so such a compound's gap is typically 0.6 to 1.1 eV too narrow, and can close."], "values": {"formation_energy_eV_per_atom": -0.588, "energy_above_hull_meV_per_atom": 0, "cohesive_energy_eV_per_atom": 3.82, "band_gap_eV": 1.18, "gap_is_direct": false, "least_direct_gap_eV": 1.27, "density_g_per_cm3": 5.65, "volume_Å3_per_atom": 31.7, "magnetic_order": "none", "formation_energy_with_spin_orbit_eV_per_atom": -0.582, "band_gap_with_spin_orbit_eV": 1.12, "least_direct_gap_with_spin_orbit_eV": 1.26, "dimensions_of_bonding": 3, "is_polar": true, "nearest_neighbours_Å": {"Cu–Te": 2.59, "Nb–Te": 2.62, "Cs–Te": 3.76}, "neighbours": {"Cs": "10 Te at 3.76 to 4.46 Å [1 more Te at 5.25 Å]", "Cu1 and Cu2": "4 Te at 2.59 to 2.60 Å and 2 Nb at 2.96 to 2.99 Å [CuTe₄ tetrahedron, angles 104 to 113°]", "Nb": "4 Te (2 at 2.62, 1 at 2.64 and 1 at 2.65 Å) and 4 Cu (2 at 2.96 and 2 at 2.99 Å) [NbTe₄ tetrahedron]", "Te1": "2 Cu at 2.60 Å, 1 Nb at 2.64 Å and 3 Cs (1 at 3.94, 1 at 3.96 and 1 at 4.46 Å)", "Te2": "2 Cu at 2.59 Å, 1 Nb at 2.62 Å and 2 Cs at 4.02 and 4.05 Å", "Te3": "1 Cu at 2.59 Å, 1 Nb at 2.62 Å (Cu–Te–Nb 70°) and 4 Cs at 3.76 to 4.21 Å", "Te4": "3 Cu (2 at 2.59 and 1 at 2.60 Å), 1 Nb at 2.65 Å and 1 Cs at 3.86 Å"}, "lowest_mixture_of_other_formulas": [{"formula": "Cu3NbTe4", "space_group": "P-43m", "share_of_atoms": 0.5, "formation_energy_eV_per_atom": -0.328, "structure_is_from": "the Materials Project"}, {"formula": "Cs2CuNbTe4", "space_group": "Fddd", "share_of_atoms": 0.5, "formation_energy_eV_per_atom": -0.817, "structure_is_from": "Alexandria"}], "energy_above_that_mixture_meV_per_atom": -15}, "structure": {"cell": {"a": 8.206, "b": 20.646, "c": 5.987}, "sites": [["Cs", "4a", 0.2026, 0.0617, 0], ["Cu", "4a", 0.0391, 0.7528, 0.2455], ["Cu", "4a", 0.2049, 0.3526, 0.2534], ["Nb", "4a", 0.2039, 0.3532, 0.7534], ["Te", "4a", 0.0344, 0.8562, -0.0015], ["Te", "4a", 0.0553, 0.6505, -0.0026], ["Te", "4a", 0.1915, 0.4561, 0.0084], ["Te", "4a", 0.2107, 0.2487, 0.0112]], "relaxed_in": "r²SCAN+rVV10", "before_relaxation": {"source": "a calculated one from the Materials Project", "space_group": "Pna2_1", "cell": {"a": 8.345, "b": 21.034, "c": 6.058}, "sites": [["Cs", "4a", 0.2036, 0.0616, 0], ["Cu", "4a", 0.0386, 0.7528, 0.2482], ["Cu", "4a", 0.2043, 0.353, 0.2555], ["Nb", "4a", 0.2036, 0.3527, 0.7557], ["Te", "4a", 0.037, 0.8559, 0.0027], ["Te", "4a", 0.0536, 0.651, 0.0015], ["Te", "4a", 0.1907, 0.4548, 0.0079], ["Te", "4a", 0.211, 0.2496, 0.0126]]}}, "notes_on_the_results": {"notes": ["Through its 4 Te, Cu1 shares edges with 2 Nb, and corners with 6 Cu (Cu–Te–Cu 104 to 110°). Through its 4 Te, Cu2 shares edges with 2 Nb, and corners with 4 Cu (Cu–Te–Cu 107 to 110°). Through its 4 Te, Nb shares edges with 4 Cu. That count leaves out Cs.", "The relaxed crystal is itself among the listed phases, one from the Materials Project, and the Materials Project or the COD lists a sample in its space group.", "No moments survive from a start with parallel spins.", "The band gap is indirect, from the zone-boundary point k = (0, 0.5, 0.5) to a point near k = (0.33, 0, 0). The least direct gap lies at Γ. Here k is in the reciprocal axes of the conventional cell."]}, "run_times": {"relaxation_and_ground_state": ["The learned potential PET-MAD, first guess at the structure, which DFT may not use (32 atoms): 11 s on 4 vCPUs (AMD EPYC).", "r²SCAN+rVV10 single point (32 atoms, 12 k-points, spin-polarised): 25 s on 16 vCPUs (AMD EPYC).", "r²SCAN+rVV10 single point, 2 runs (32 atoms): 31 s (8 k-points) and 3.2 min (40 k-points) on 4 vCPUs.", "r²SCAN+rVV10 relaxation (32 atoms, 12 k-points, 6 steps): 43 s on 16 vCPUs (Intel Xeon).", "r²SCAN+rVV10 single point with band energies (32 atoms, 12 k-points, bands at 37 k-points): 1.8 min on 16 vCPUs (AMD EPYC).", "r²SCAN+rVV10 single point with band energies (32 atoms, 12 k-points, bands at 21 k-points): 4 s on one H100 GPU.", "r²SCAN+rVV10 single point with band energies (32 atoms, 12 k-points, bands at 7 k-points): 47 s on 4 vCPUs (AMD EPYC 9R45).", "r²SCAN+rVV10+SOC single point with band energies (32 atoms, 8 k-points, bands at 13 k-points): 6 s on one H100 GPU.", "Together these used 65 vCPU-minutes and 10 s of an H100."]}}